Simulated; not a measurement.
{"formula": "Ti3Nb13", "space_group": "Amm2", "property": "plasma frequency and Fermi velocity", "method": {"name": "r²SCAN", "program": "The DFT code and BoltzTraP2 26.3.1", "known_error": "In our tests on 28 metals, its plasma frequencies missed the measured ones by 13% in the median and were mostly too high, most of all in the magnets Fe and FeSn, at 1.7 and 2.6 times the measured."}, "notes": ["BoltzTraP2 interpolated the bands from 2110 irreducible k-points. The sums over the Fermi surface are at 300 K, without spin–orbit coupling. The plasma frequency is Drude's, unscreened. All electrons are taken to have one mean free path λ, which isn't calculated. Correlations that make electrons heavier are left out."], "structure": {"cell": {"a": 6.593, "b": 9.296, "c": 9.323}, "sites": [["Ti", "2a", 0, 0, 0], ["Ti", "4c", 0.2596, 0, 0.2555], ["Nb", "2a", 0, 0, 0.5038], ["Nb", "2b", 0.5, 0, 0.0017], ["Nb", "2b", 0.5, 0, 0.5057], ["Nb", "4c", 0.2505, 0, 0.7537], ["Nb", "4d", 0, 0.2472, 0.7555], ["Nb", "4e", 0.5, 0.2483, 0.7536], ["Nb", "8f", 0.2498, 0.2488, 0.5039]], "relaxed_in": "r²SCAN", "starting_structure": "a calculated one from the Alexandria database"}, "values": {"plasma_frequency_eV": 5.95, "rms_fermi_velocity_1e5_m_per_s": 4.06, "resistivity_times_mean_free_path_1e-16_ohm_m2": 5.91, "lowest_plasma_frequency_eV": 5.85, "highest_plasma_frequency_eV": 6.15, "resistivity_times_mean_free_path_along_best_axis_1e-16_ohm_m2": 5.59, "resistivity_times_mean_free_path_along_worst_axis_1e-16_ohm_m2": 6.14}, "ground_state": {"method": "r²SCAN", "program": "dft", "energy_above_hull_meV_per_atom": 23, "magnetic_order": "none"}, "notes_on_the_results": {"notes": ["The plasma frequency is 6.15 eV along a, 5.85 along b and 5.85 along c, with a root mean square of 5.95. On their own k-mesh, these sums have 1.47 states per eV and atom at the Fermi level.", "The resistivity times λ is 5.59 × 10⁻¹⁶ Ω m² along a, 6.04 along b and 6.14 along c, with a harmonic mean of 5.91."]}, "run_times": {"this_property": ["r²SCAN single point with band energies, 11 runs (16 atoms, 144 k-points): from 24 s (bands at 54 k-points) to 94 s (bands at 703 k-points) on 16 vCPUs (AMD EPYC), summing to 11 min.", "BoltzTraP2, band interpolation and Boltzmann transport, 5 runs (16 atoms): from 6 s (19 bands, 54 irreducible k-points) to 29 s (21 bands, 2,110 irreducible k-points) on 4 vCPUs (AMD EPYC), summing to 60 s.", "Together these used 2.9 vCPU-hours."]}}